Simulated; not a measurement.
{"formula": "SrAg2GaSn", "space_group": "I4mm", "property": "Bader charges", "method": {"name": "r²SCAN, with Bader's analysis of the density", "program": "our DFT code", "known_error": "In our tests on over 100 crystals, our DFT code's and VASP's mean charges of an element differed by 0.01 e in the median, and by about 0.3 e at most, in perchlorates, where our DFT code's match a calculation with all the electrons."}, "notes": ["A Bader charge is not an oxidation state: in a salt it's usually smaller, and in an alloy it also counts how the atoms share the space.", "Our own script averages the atoms' charges, and gives any maximum of the density on a bond between two like atoms of a non-metal or metalloid to those atoms.", "Electrons between the atoms, as in an electride, count as an atom's unless the density has a maximum there.", "The values leave out spin–orbit coupling."], "structure": {"cell": {"a": 4.664, "c": 10.873}, "sites": [["Sr", "2a", 0, 0, 0], ["Ag", "4b", 0, 0.5, 0.2417], ["Ga", "2a", 0, 0, 0.6274], ["Sn", "2a", 0, 0, 0.3814]], "relaxed_in": "r²SCAN", "starting_structure": "a calculated one from the Open Quantum Materials Database"}, "values": {"mean_charges_e": {"Sr": 1.42, "Ag": -0.47, "Ga": -0.12, "Sn": -0.36}, "mean_basin_volumes_Å3": {"Sr": 20.3, "Ag": 23.8, "Ga": 21.1, "Sn": 29.2}}, "ground_state": {"method": "r²SCAN", "program": "our DFT code", "energy_above_hull_meV_per_atom": 30, "magnetic_order": "none"}, "run_times": {"this_property": ["Our DFT code, r²SCAN single point with Bader charges (5 atoms, 864 k-points): 24 s on 4 vCPUs (AMD EPYC)."]}}